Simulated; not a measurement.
{"formula": "Ag7In2Sn2", "space_group": "C2/m", "property": "Bader charges", "method": {"name": "r²SCAN, with Bader's analysis of the density", "program": "our DFT code", "known_error": "In our tests on over 100 crystals, our DFT code's and VASP's mean charges of an element differed by 0.01 e in the median, and by about 0.3 e at most, in perchlorates, where our DFT code's match a calculation with all the electrons."}, "notes": ["Sites are numbered by element in the order of the structure's list, and are given only where an element's atoms differ by 0.05 e or more.", "A Bader charge is not an oxidation state: in a salt it's usually smaller, and in an alloy it also counts how the atoms share the space.", "Our own script averages the atoms' charges, and gives any maximum of the density on a bond between two like atoms of a non-metal or metalloid to those atoms.", "Electrons between the atoms, as in an electride, count as an atom's unless the density has a maximum there.", "The values leave out spin–orbit coupling.", "The remaining notes are on the crystal's structure and ground state.", "r²SCAN puts grey tin, the reference for Sn, about 0.1 eV per atom too far below white tin, the metal (against the real difference in Mehl et al., arXiv:2010.07168). So a metal's formation energy can be about 0.1 eV too high for each Sn atom, as our fit to measured intermetallics also finds, with a wide scatter. That changes its energy above the hull only where elemental Sn is a competing phase."], "values": {"mean_charges_e": {"Ag": -0.15, "In": 0.37, "Sn": 0.17}, "charges_of_unlike_sites_e": {"Ag1": -0.11, "Ag2": -0.17, "Ag3": -0.16}, "mean_basin_volumes_Å3": {"Ag": 19.9, "In": 21.3, "Sn": 24.9}}, "structure": {"cell": {"a": 9.073, "b": 7.654, "c": 7.383, "beta": 115.41}, "sites": [["Ag", "2a", 0, 0, 0], ["Ag", "4i", 0.2207, 0, 0.4326], ["Ag", "8j", 0.1447, 0.3122, 0.1973], ["In", "4i", 0.3411, 0, 0.1291], ["Sn", "4h", 0, 0.2341, 0.5]], "relaxed_in": "r²SCAN", "starting_structure": "a calculated one from the Alexandria database"}, "ground_state": {"method": "r²SCAN", "program": "our DFT code", "energy_above_hull_meV_per_atom": 123, "magnetic_order": "none"}, "run_times": {"this_property": ["Our DFT code, r²SCAN single point with Bader charges (11 atoms, 378 k-points): 37 s on 16 vCPUs (Intel Xeon)."]}}